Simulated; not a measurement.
{"formula": "MnNi5S", "space_group": "P4/mmm", "property": "plasma frequency and Fermi velocity", "method": {"name": "r²SCAN", "program": "The DFT code and BoltzTraP2 26.3.1", "known_error": "In our tests on 28 metals, its plasma frequencies missed the measured ones by 13% in the median and were mostly too high, most of all in the magnets Fe and FeSn, at 1.7 and 2.6 times the measured."}, "notes": ["BoltzTraP2 interpolated the bands from 784 irreducible k-points. The sums over the Fermi surface are at 300 K, without spin–orbit coupling. The plasma frequency is Drude's, unscreened. All electrons are taken to have one mean free path λ, which isn't calculated. Correlations that make electrons heavier are left out.", "These are the figures of the magnetic order that is given, and can change much with that order.", "The remaining notes are on the crystal's structure and ground state.", "r²SCAN can give a metal moments that are too large, or that the real one lacks, and can choose the wrong order."], "structure": {"cell": {"a": 3.571, "c": 6.308}, "sites": [["Mn", "1a", 0, 0, 0], ["Ni", "1c", 0.5, 0.5, 0], ["Ni", "4i", 0, 0.5, 0.2882], ["S", "1d", 0.5, 0.5, 0.5]], "relaxed_in": "r²SCAN", "starting_structure": "a calculated one from the Alexandria database"}, "values": {"plasma_frequency_eV": 2.28, "rms_fermi_velocity_1e5_m_per_s": 2.45, "resistivity_times_mean_free_path_1e-16_ohm_m2": 26.1, "lowest_plasma_frequency_eV": 2.17, "highest_plasma_frequency_eV": 2.33, "resistivity_times_mean_free_path_along_best_axis_1e-16_ohm_m2": 23.3, "resistivity_times_mean_free_path_along_worst_axis_1e-16_ohm_m2": 34.2}, "ground_state": {"method": "r²SCAN", "program": "dft", "energy_above_hull_meV_per_atom": 100, "magnetic_order": "antiferromagnetic"}, "notes_on_the_results": {"notes": ["The plasma frequency is 2.33 eV in the ab plane and 2.17 along c, with a root mean square of 2.28. On their own k-mesh, these sums have 0.38 states per eV and atom at the Fermi level.", "The resistivity times λ is 23.3 × 10⁻¹⁶ Ω m² in the ab plane and 34.2 along c, with a harmonic mean of 26.1."]}, "run_times": {"this_property": ["r²SCAN single point with band energies, 9 runs (14 atoms, 588 k-points, spin-polarised): from 17 s (bands at 60 k-points) to 50 s (bands at 320 k-points) on 16 vCPUs (AMD EPYC), summing to 5.3 min.", "BoltzTraP2, band interpolation and Boltzmann transport, 4 runs (14 atoms, 20 bands): from 6 s (60 irreducible k-points) to 12 s (784 irreducible k-points) on 4 vCPUs (AMD EPYC), summing to 33 s.", "Together these used 87 vCPU-minutes."]}}